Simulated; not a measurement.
{"formula": "La6Ir3Pt", "space_group": "P2_1/m", "property": "Bader charges", "method": {"name": "r²SCAN, with Bader's analysis of the density", "program": "our DFT code", "known_error": "In our tests on over 100 crystals, our DFT code's and VASP's mean charges of an element differed by 0.01 e in the median, and by about 0.3 e at most, in perchlorates, where our DFT code's match a calculation with all the electrons."}, "notes": ["Sites are numbered by element in the order of the structure's list, and are given only where an element's atoms differ by 0.05 e or more.", "A Bader charge is not an oxidation state: in a salt it's usually smaller, and in an alloy it also counts how the atoms share the space.", "Our own script averages the atoms' charges, and gives any maximum of the density on a bond between two like atoms of a non-metal or metalloid to those atoms.", "Electrons between the atoms, as in an electride, count as an atom's unless the density has a maximum there.", "The values leave out spin–orbit coupling."], "structure": {"cell": {"a": 12.138, "b": 4.226, "c": 12.102, "beta": 109.9}, "sites": [["La", "2e", 0.0514, 0.25, 0.4011], ["La", "2e", 0.1028, 0.25, 0.9435], ["La", "2e", 0.3907, 0.25, 0.5503], ["La", "2e", 0.5691, 0.25, 0.9022], ["La", "2e", 0.7273, 0.25, 0.2389], ["La", "2e", 0.7686, 0.25, 0.7308], ["Ir", "2e", 0.0579, 0.25, 0.1695], ["Ir", "2e", 0.3399, 0.25, 0.9218], ["Ir", "2e", 0.7957, 0.25, 0.4946], ["Pt", "2e", 0.4395, 0.25, 0.3117]], "relaxed_in": "r²SCAN", "starting_structure": "a calculated one from the Alexandria database"}, "values": {"mean_charges_e": {"La": 1.3, "Ir": -2.0, "Pt": -1.81}, "charges_of_unlike_sites_e": {"La1": 1.17, "La2": 1.31, "La3": 1.4, "La4": 1.33, "La5": 1.24, "La6": 1.35}, "mean_basin_volumes_Å3": {"La": 25.4, "Ir": 34.7, "Pt": 35.7}}, "ground_state": {"method": "r²SCAN", "program": "our DFT code", "energy_above_hull_meV_per_atom": 3, "magnetic_order": "none"}, "run_times": {"this_property": ["Our DFT code, r²SCAN single point with Bader charges (20 atoms, 144 k-points): 43 s on 16 vCPUs (AMD EPYC)."]}}